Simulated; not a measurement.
{"formula": "Pb2OF2", "space_group": "P4_2/nmc", "property": "band gap", "method": {"name": "HSE06, without phonons or spin–orbit coupling, but for the values that name the coupling", "program": "dft", "known_error": "In our tests on 150 semiconductors to which it gave 1 to 4 eV, HSE06 missed the measured gap by 0.3 eV on average, and was up to about 1 eV too narrow in ionic ones."}, "notes": ["The change that spin–orbit coupling makes to the gap is from HSE06 made self-consistent with it.", "In our tests on five halides of Tl or Pb, HSE06's gap with the coupling was 0.4 to 1.0 eV narrower than the measured one."], "caution": "The crystal's structure or ground state is in some doubt; see the notes after the results.", "structure": {"origin_choice": 2, "cell": {"a": 8.199, "c": 5.726}, "sites": [["Pb", "8g", 0.25, 0.0263, 0.0575], ["O", "4d", 0.25, 0.25, 0.3362], ["F", "8f", 0.5387, 0.4613, 0.25]], "relaxed_in": "r²SCAN", "starting_structure": "a measured one from the Crystallography Open Database"}, "values": {"band_gap_eV": 3.84, "gap_type": "indirect", "valence_top_at": "M", "conduction_bottom_at": "Γ", "least_direct_gap_eV": 4.09, "least_direct_gap_at": "Γ", "band_gap_with_spin_orbit_eV": 3.71, "least_direct_gap_with_spin_orbit_eV": 3.9}, "ground_state": {"method": "r²SCAN", "program": "dft", "energy_above_hull_meV_per_atom": 0, "band_gap_eV": 3.3, "band_gap_with_spin_orbit_eV": 3.15, "magnetic_order": "none"}, "notes_on_the_results": {"notes": ["The remaining notes are on the crystal's structure and ground state.", "Learned potentials relaxed some other structures of this formula and put them higher, and DFT didn't calculate them, so one may still be lower."]}, "run_times": {"this_property": ["HSE06 single point, 2 runs (20 atoms): 12 s (8 k-points) and 17 s (16 k-points) on 16 vCPUs (AMD EPYC).", "HSE06+SOC single point (20 atoms, 8 k-points): 52 s on 16 vCPUs (AMD EPYC).", "Together these used 22 vCPU-minutes."]}}